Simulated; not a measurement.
{"material": "amorphous Hf₀.₈In₀.₂O₁.₉ on GaN", "family": "amorphous insulators on GaN and silicon carbide", "design": {"channel": "GaN", "host": "Hf", "guest": "In", "share": 0.2, "nitrogen": 0}, "what": "one periodic stack of amorphous Hf₀.₈In₀.₂O₁.₉ and GaN(0001), with two interfaces", "formula": "Ga120Hf32In8H18N120O85", "method": "Quenched from the melt with the learned potential PET-MAD, and partly relaxed in r²SCAN with the channel's inner planes held. The barriers use this stack's line-up, HSE06 edges for the channel, and dielectric-dependent PBE0 edges for the vibrating glass. The channel is two mirrored halves, whose backs are capped with hydrogen and face each other across a gap.", "check_against_measurements": {"summary": "Barriers for holes were compared with 18 photoemission values from three groups, mostly of simple oxides on GaN. A change of insulator within one group's values was 0.63 eV off, against 1.03 eV for predicting no change, but among the metal oxides alone it was hardly better than predicting no change. Barriers for electrons failed the same check (1.6 eV off, no better than no change), and oxynitrides, the interface's own dipole and the other properties are unchecked.", "properties": {"barrier for holes": {"bar": "missed, with an error in a change of 0.63 eV, where 0.5 was allowed and predicting no change gives 1.03", "least_change_taken_as_resolved": "0.65 eV"}}, "failed": {"barrier for electrons": "an error in a change of 1.63 eV, against a bar of 0.50 and 1.60 for predicting no change"}}, "known_limit": "Against 12 measured cases on GaN and SiC, ten of this method's conduction edges were within about 0.8 eV, as often high as low. MgO's was about 3 eV too low, and that of an oxide of Al and Ti 1.5 eV too high. So a change in the barrier for electrons between insulators was no better than predicting none.", "caveats": ["By our own rule, a cell is partly crystallised if its cations' strongest Bragg peak is over half a perfect crystal's. Glassy ones have 0.15 to 0.4 of it, and some lie between.", "The hybrid's gaps of these glasses can miss those of real films by about 2 eV either way. Silica's is 9.9 eV against a measured 8.9 (Afanas'ev and Stesmans, 2000), and MgO's barriers on GaN are 2.3 eV for holes and 0.1 for electrons, against a measured 1.2 and 2.8 (Supardan and colleagues, 2019)."], "against_photoemission": "This very pair wasn't compared. In the check's HfO₂ on GaN, the barrier for holes is 0.31 eV above the median of 2 series of measurements (whose values span 1.3 eV). This design may miss by another amount.", "quench_ps": 13.8, "partly_crystallised": false, "strongest_bragg_peak_of_the_cations": 0.385, "barriers_ev": {"electrons": 0.581, "holes": 1.249}, "r2scan_gap_at_one_k_point_ev": 2.151, "largest_force_left_ev_angstrom": 0.123, "structure_from_learned_potential": {"lattice_angstrom": [[9.567, 5.524, 0.0], [-9.567, 5.524, 0.0], [0.0, 0.0, 46.804]], "sites_fractional": [["Ga", 0.9954, 0.4972, 0.5986], ["Ga", 0.1582, 0.8285, 0.5943], ["Ga", 0.994, 0.9984, 0.5989], ["Ga", 0.1613, 0.3294, 0.6025], ["Ga", 0.3325, 0.6646, 0.5981], ["Ga", 0.3285, 0.1636, 0.5983], ["Ga", 0.4954, 0.4947, 0.6023], ["Ga", 0.6617, 0.8299, 0.6018], ["Ga", 0.496, 0.9988, 0.6001], ["Ga", 0.6651, 0.3311, 0.5986], ["Ga", 0.8282, 0.6645, 0.6009], ["Ga", 0.8258, 0.1604, 0.6016], ["N", 0.1636, 0.6616, 0.5847], ["N", 0.3302, 0.9967, 0.585], ["N", 0.1633, 0.1671, 0.586], ["N", 0.3281, 0.4945, 0.5868], ["N", 0.4973, 0.8331, 0.5861], ["N", 0.4974, 0.3301, 0.5862], ["N", 0.6606, 0.6634, 0.5873], ["N", 0.8268, 0.9964, 0.5863], ["N", 0.6636, 0.1638, 0.5859], ["N", 0.8302, 0.4989, 0.5854], ["N", 0.9903, 0.83, 0.5845], ["N", 0.9944, 0.328, 0.5875], ["Ga", 0.1665, 0.6651, 0.5432], ["Ga", 0.3344, 0.0004, 0.5435], ["Ga", 0.1662, 0.1673, 0.5443], ["Ga", 0.3327, 0.4983, 0.5448], ["Ga", 0.5004, 0.8338, 0.5444], ["Ga", 0.5, 0.3337, 0.5444], ["Ga", 0.6656, 0.6663, 0.5452], ["Ga", 0.8319, 0.9994, 0.5447], ["Ga", 0.6668, 0.1663, 0.5443], ["Ga", 0.833, 0.5004, 0.544], ["Ga", 0.9972, 0.8327, 0.5434], ["Ga", 0.9994, 0.3318, 0.545], ["N", 0.0, 0.5, 0.5303], ["N", 0.1667, 0.8333, 0.5303], ["N", 0.0, 0.0, 0.5303], ["N", 0.1667, 0.3333, 0.5303], ["N", 0.3333, 0.6667, 0.5303], ["N", 0.3333, 0.1667, 0.5303], ["N", 0.5, 0.5, 0.5303], ["N", 0.6667, 0.8333, 0.5303], ["N", 0.5, 0.0, 0.5303], ["N", 0.6667, 0.3333, 0.5303], ["N", 0.8333, 0.6667, 0.5303], ["N", 0.8333, 0.1667, 0.5303], ["Ga", 0.0, 0.5, 0.4885], ["Ga", 0.1667, 0.8333, 0.4885], ["Ga", 0.0, 0.0, 0.4885], ["Ga", 0.1667, 0.3333, 0.4885], ["Ga", 0.3333, 0.6667, 0.4885], ["Ga", 0.3333, 0.1667, 0.4885], ["Ga", 0.5, 0.5, 0.4885], ["Ga", 0.6667, 0.8333, 0.4885], ["Ga", 0.5, 0.0, 0.4885], ["Ga", 0.6667, 0.3333, 0.4885], ["Ga", 0.8333, 0.6667, 0.4885], ["Ga", 0.8333, 0.1667, 0.4885], ["N", 0.1667, 0.6667, 0.4748], ["N", 0.3333, 1.0, 0.4748], ["N", 0.1667, 0.1667, 0.4748], ["N", 0.3333, 0.5, 0.4748], ["N", 0.5, 0.8333, 0.4748], ["N", 0.5, 0.3333, 0.4748], ["N", 0.6667, 0.6667, 0.4748], ["N", 0.8333, 1.0, 0.4748], ["N", 0.6667, 0.1667, 0.4748], ["N", 0.8333, 0.5, 0.4748], ["N", 0.0, 0.8333, 0.4748], ["N", 1.0, 0.3333, 0.4748], ["Ga", 0.1667, 0.6667, 0.433], ["Ga", 0.3333, 1.0, 0.433], ["Ga", 0.1667, 0.1667, 0.433], ["Ga", 0.3333, 0.5, 0.433], ["Ga", 0.5, 0.8333, 0.433], ["Ga", 0.5, 0.3333, 0.433], ["Ga", 0.6667, 0.6667, 0.433], ["Ga", 0.8333, 1.0, 0.433], ["Ga", 0.6667, 0.1667, 0.433], ["Ga", 0.8333, 0.5, 0.433], ["Ga", 0.0, 0.8333, 0.433], ["Ga", 1.0, 0.3333, 0.433], ["N", 0.0, 0.5, 0.4193], ["N", 0.1667, 0.8333, 0.4193], ["N", 0.0, 0.0, 0.4193], ["N", 0.1667, 0.3333, 0.4193], ["N", 0.3333, 0.6667, 0.4193], ["N", 0.3333, 0.1667, 0.4193], ["N", 0.5, 0.5, 0.4193], ["N", 0.6667, 0.8333, 0.4193], ["N", 0.5, 0.0, 0.4193], ["N", 0.6667, 0.3333, 0.4193], ["N", 0.8333, 0.6667, 0.4193], ["N", 0.8333, 0.1667, 0.4193], ["Ga", 0.0, 0.5, 0.3775], ["Ga", 0.1667, 0.8333, 0.3775], ["Ga", 0.0, 0.0, 0.3775], ["Ga", 0.1667, 0.3333, 0.3775], ["Ga", 0.3333, 0.6667, 0.3775], ["Ga", 0.3333, 0.1667, 0.3775], ["Ga", 0.5, 0.5, 0.3775], ["Ga", 0.6667, 0.8333, 0.3775], ["Ga", 0.5, 0.0, 0.3775], ["Ga", 0.6667, 0.3333, 0.3775], ["Ga", 0.8333, 0.6667, 0.3775], ["Ga", 0.8333, 0.1667, 0.3775], ["N", 0.1667, 0.6667, 0.3638], ["N", 0.3333, 1.0, 0.3638], ["N", 0.1667, 0.1667, 0.3638], ["N", 0.3333, 0.5, 0.3638], ["N", 0.5, 0.8333, 0.3638], ["N", 0.5, 0.3333, 0.3638], ["N", 0.6667, 0.6667, 0.3638], ["N", 0.8333, 1.0, 0.3638], ["N", 0.6667, 0.1667, 0.3638], ["N", 0.8333, 0.5, 0.3638], ["N", 0.0, 0.8333, 0.3638], ["N", 1.0, 0.3333, 0.3638], ["H", 0.3333, 1.0, 0.342], ["H", 0.1667, 0.1667, 0.342], ["H", 0.3333, 0.5, 0.342], ["H", 0.5, 0.8333, 0.342], ["H", 0.6667, 0.6667, 0.342], ["H", 0.6667, 0.1667, 0.342], ["H", 0.8333, 0.5, 0.342], ["H", 0.0, 0.8333, 0.342], ["H", 1.0, 0.3333, 0.342], ["Ga", 0.0055, 0.5038, 0.0003], ["Ga", 0.1683, 0.8396, 0.0011], ["Ga", 0.9993, 0.0066, 0.0034], ["Ga", 0.1692, 0.3366, 0.9982], ["Ga", 0.3336, 0.6684, 0.0007], ["Ga", 0.3379, 0.1703, 0.9993], ["Ga", 0.506, 0.5048, 0.9996], ["Ga", 0.6673, 0.8337, 0.9984], ["Ga", 0.5017, 0.0013, 0.0017], ["Ga", 0.6695, 0.3356, 0.0013], ["Ga", 0.8411, 0.677, 0.0013], ["Ga", 0.835, 0.1692, 0.9999], ["N", 0.1683, 0.6725, 0.014], ["N", 0.3351, 0.0041, 0.0141], ["N", 0.1726, 0.1736, 0.0134], ["N", 0.3356, 0.5017, 0.0126], ["N", 0.5009, 0.8336, 0.0135], ["N", 0.5029, 0.3368, 0.0137], ["N", 0.67, 0.6691, 0.0141], ["N", 0.8294, 0.0007, 0.0143], ["N", 0.6686, 0.1675, 0.0143], ["N", 0.8377, 0.5056, 0.013], ["N", 0.0061, 0.8418, 0.0153], ["N", 0.0046, 0.3361, 0.0136], ["Ga", 0.1668, 0.6674, 0.0557], ["Ga", 0.3334, 0.0008, 0.0557], ["Ga", 0.1685, 0.1687, 0.0553], ["Ga", 0.3335, 0.4997, 0.055], ["Ga", 0.5007, 0.8332, 0.0553], ["Ga", 0.5003, 0.3339, 0.0554], ["Ga", 0.6668, 0.6671, 0.0554], ["Ga", 0.8316, 0.9996, 0.0557], ["Ga", 0.6673, 0.1667, 0.0557], ["Ga", 0.8341, 0.5009, 0.0553], ["Ga", 0.001, 0.8341, 0.0564], ["Ga", 0.001, 0.3334, 0.0552], ["N", 0.0, 0.5, 0.0692], ["N", 0.1667, 0.8333, 0.0692], ["N", 0.0, 0.0, 0.0692], ["N", 0.1667, 0.3333, 0.0692], ["N", 0.3333, 0.6667, 0.0692], ["N", 0.3333, 0.1667, 0.0692], ["N", 0.5, 0.5, 0.0692], ["N", 0.6667, 0.8333, 0.0692], ["N", 0.5, 0.0, 0.0692], ["N", 0.6667, 0.3333, 0.0692], ["N", 0.8333, 0.6667, 0.0692], ["N", 0.8333, 0.1667, 0.0692], ["Ga", 0.0, 0.5, 0.111], ["Ga", 0.1667, 0.8333, 0.111], ["Ga", 0.0, 0.0, 0.111], ["Ga", 0.1667, 0.3333, 0.111], ["Ga", 0.3333, 0.6667, 0.111], ["Ga", 0.3333, 0.1667, 0.111], ["Ga", 0.5, 0.5, 0.111], ["Ga", 0.6667, 0.8333, 0.111], ["Ga", 0.5, 0.0, 0.111], ["Ga", 0.6667, 0.3333, 0.111], ["Ga", 0.8333, 0.6667, 0.111], ["Ga", 0.8333, 0.1667, 0.111], ["N", 0.1667, 0.6667, 0.1247], ["N", 0.3333, 1.0, 0.1247], ["N", 0.1667, 0.1667, 0.1247], ["N", 0.3333, 0.5, 0.1247], ["N", 0.5, 0.8333, 0.1247], ["N", 0.5, 0.3333, 0.1247], ["N", 0.6667, 0.6667, 0.1247], ["N", 0.8333, 1.0, 0.1247], ["N", 0.6667, 0.1667, 0.1247], ["N", 0.8333, 0.5, 0.1247], ["N", 0.0, 0.8333, 0.1247], ["N", 1.0, 0.3333, 0.1247], ["Ga", 0.1667, 0.6667, 0.1665], ["Ga", 0.3333, 1.0, 0.1665], ["Ga", 0.1667, 0.1667, 0.1665], ["Ga", 0.3333, 0.5, 0.1665], ["Ga", 0.5, 0.8333, 0.1665], ["Ga", 0.5, 0.3333, 0.1665], ["Ga", 0.6667, 0.6667, 0.1665], ["Ga", 0.8333, 1.0, 0.1665], ["Ga", 0.6667, 0.1667, 0.1665], ["Ga", 0.8333, 0.5, 0.1665], ["Ga", 0.0, 0.8333, 0.1665], ["Ga", 1.0, 0.3333, 0.1665], ["N", 0.0, 0.5, 0.1801], ["N", 0.1667, 0.8333, 0.1801], ["N", 0.0, 0.0, 0.1801], ["N", 0.1667, 0.3333, 0.1801], ["N", 0.3333, 0.6667, 0.1801], ["N", 0.3333, 0.1667, 0.1801], ["N", 0.5, 0.5, 0.1801], ["N", 0.6667, 0.8333, 0.1801], ["N", 0.5, 0.0, 0.1801], ["N", 0.6667, 0.3333, 0.1801], ["N", 0.8333, 0.6667, 0.1801], ["N", 0.8333, 0.1667, 0.1801], ["Ga", 0.0, 0.5, 0.222], ["Ga", 0.1667, 0.8333, 0.222], ["Ga", 0.0, 0.0, 0.222], ["Ga", 0.1667, 0.3333, 0.222], ["Ga", 0.3333, 0.6667, 0.222], ["Ga", 0.3333, 0.1667, 0.222], ["Ga", 0.5, 0.5, 0.222], ["Ga", 0.6667, 0.8333, 0.222], ["Ga", 0.5, 0.0, 0.222], ["Ga", 0.6667, 0.3333, 0.222], ["Ga", 0.8333, 0.6667, 0.222], ["Ga", 0.8333, 0.1667, 0.222], ["N", 0.1667, 0.6667, 0.2356], ["N", 0.3333, 1.0, 0.2356], ["N", 0.1667, 0.1667, 0.2356], ["N", 0.3333, 0.5, 0.2356], ["N", 0.5, 0.8333, 0.2356], ["N", 0.5, 0.3333, 0.2356], ["N", 0.6667, 0.6667, 0.2356], ["N", 0.8333, 1.0, 0.2356], ["N", 0.6667, 0.1667, 0.2356], ["N", 0.8333, 0.5, 0.2356], ["N", 0.0, 0.8333, 0.2356], ["N", 1.0, 0.3333, 0.2356], ["H", 0.3333, 1.0, 0.2574], ["H", 0.1667, 0.1667, 0.2574], ["H", 0.3333, 0.5, 0.2574], ["H", 0.5, 0.8333, 0.2574], ["H", 0.6667, 0.6667, 0.2574], ["H", 0.6667, 0.1667, 0.2574], ["H", 0.8333, 0.5, 0.2574], ["H", 0.0, 0.8333, 0.2574], ["H", 1.0, 0.3333, 0.2574], ["O", 0.7032, 0.2158, 0.9156], ["Hf", 0.9496, 0.9749, 0.8786], ["In", 0.4951, 0.1943, 0.6616], ["O", 0.1337, 0.7227, 0.7825], ["Hf", 0.6796, 0.4611, 0.8869], ["O", 0.1688, 0.8586, 0.9597], ["O", 0.9015, 0.3593, 0.6913], ["O", 0.7082, 0.8558, 0.7397], ["O", 0.4575, 0.98, 0.7561], ["O", 0.995, 0.5151, 0.6387], ["O", 0.3475, 0.4817, 0.8309], ["O", 0.7851, 0.0755, 0.6961], ["O", 0.5197, 0.5107, 0.96], ["Hf", 0.9832, 0.4046, 0.8166], ["Hf", 0.8015, 0.6963, 0.8222], ["O", 0.4107, 0.6252, 0.7671], ["Hf", 0.7308, 0.2527, 0.7167], ["O", 0.8584, 0.8345, 0.9136], ["Hf", 0.3884, 0.1322, 0.7695], ["In", 0.3356, 0.4984, 0.6625], ["O", 0.4842, 0.8721, 0.8074], ["Hf", 0.0252, 0.902, 0.9394], ["O", 0.5981, 0.5992, 0.8994], ["O", 0.3623, 0.1819, 0.9597], ["O", 0.2374, 0.0099, 0.7979], ["O", 0.5098, 0.02, 0.64], ["O", 0.371, 0.7327, 0.9085], ["Hf", 0.32, 0.8347, 0.939], ["O", 0.5218, 0.4321, 0.8585], ["O", 0.1505, 0.3303, 0.6431], ["Hf", 0.4241, 0.871, 0.8757], ["Hf", 0.3736, 0.9057, 0.7146], ["Hf", 0.7477, 0.4716, 0.7694], ["O", 0.8708, 0.736, 0.9635], ["O", 0.6441, 0.8396, 0.6407], ["O", 0.8573, 0.1835, 0.9612], ["O", 0.0491, 0.195, 0.7108], ["O", 0.1045, 0.0989, 0.8487], ["O", 0.0043, 0.8433, 0.8174], ["Hf", 0.4355, 0.5472, 0.8711], ["Hf", 0.1683, 0.1082, 0.7213], ["Hf", 0.8244, 0.4968, 0.6619], ["O", 0.0084, 0.0018, 0.6377], ["O", 0.8739, 0.452, 0.8904], ["O", 0.1198, 0.6595, 0.9135], ["Hf", 0.0257, 0.652, 0.8742], ["In", 0.1906, 0.269, 0.8213], ["Hf", 0.4968, 0.3762, 0.7182], ["O", 0.0929, 0.0796, 0.9143], ["O", 0.6242, 0.0165, 0.862], ["O", 0.3799, 0.2963, 0.8013], ["O", 0.5784, 0.5111, 0.7544], ["O", 0.6657, 0.3947, 0.6943], ["O", 0.3206, 0.6609, 0.638], ["O", 0.4076, 0.9895, 0.9091], ["O", 0.4743, 0.9903, 0.9622], ["In", 0.976, 0.2311, 0.6701], ["In", 0.3642, 0.3476, 0.9353], ["O", 0.8712, 0.0939, 0.8965], ["O", 0.7669, 0.5313, 0.9269], ["Hf", 0.9866, 0.1766, 0.9336], ["O", 0.1285, 0.8076, 0.6333], ["O", 0.1027, 0.3506, 0.796], ["O", 0.5409, 0.1723, 0.7993], ["O", 0.2368, 0.9768, 0.7419], ["In", 0.6373, 0.0676, 0.7831], ["O", 0.4961, 0.833, 0.6985], ["Hf", 0.6468, 0.8836, 0.83], ["In", 0.3299, 0.7582, 0.7776], ["Hf", 0.1897, 0.5269, 0.9285], ["Hf", 0.0666, 0.8536, 0.7752], ["O", 0.8618, 0.68, 0.7782], ["O", 0.2425, 0.7125, 0.7319], ["O", 0.5018, 0.3072, 0.9112], ["O", 0.7819, 0.1607, 0.749], ["O", 0.2986, 0.4519, 0.9043], ["O", 0.8173, 0.6376, 0.6399], ["Hf", 0.7805, 0.2083, 0.8758], ["In", 0.5223, 0.6951, 0.7274], ["O", 0.5944, 0.2823, 0.7459], ["O", 0.2622, 0.8729, 0.6796], ["O", 0.6749, 0.3317, 0.6387], ["O", 0.655, 0.8052, 0.9602], ["O", 0.3716, 0.1235, 0.8515], ["O", 0.4891, 0.7409, 0.8597], ["Hf", 0.1904, 0.9648, 0.8418], ["O", 0.6771, 0.3117, 0.9625], ["O", 0.1798, 0.3422, 0.9564], ["O", 0.3574, 0.2076, 0.6941], ["O", 0.8275, 0.6132, 0.8584], ["O", 0.8008, 0.8537, 0.8498], ["O", 0.3347, 0.2553, 0.7466], ["O", 0.6474, 0.4852, 0.8076], ["O", 0.8768, 0.4578, 0.7394], ["Hf", 0.4794, 0.5193, 0.7927], ["O", 0.6653, 0.2959, 0.8601], ["O", 0.1866, 0.5378, 0.6864], ["O", 0.8198, 0.3856, 0.7965], ["O", 0.2473, 0.8233, 0.8571], ["O", 0.3157, 0.1293, 0.6376], ["O", 0.8088, 0.1397, 0.6413], ["Hf", 0.6928, 0.6768, 0.9379], ["O", 0.0031, 0.6376, 0.6883], ["Hf", 0.1452, 0.9696, 0.6565], ["Hf", 0.0579, 0.5448, 0.716], ["Hf", 0.1719, 0.6813, 0.6578], ["O", 0.6241, 0.7026, 0.8108], ["O", 0.3039, 0.6658, 0.9613], ["Hf", 0.633, 0.974, 0.6645], ["O", 0.4471, 0.5176, 0.7026], ["O", 0.0088, 0.3567, 0.9166], ["O", 0.7756, 0.0361, 0.8054], ["O", 0.0687, 0.9584, 0.694], ["O", 0.0171, 0.5009, 0.9611], ["O", 0.0558, 0.8606, 0.8771], ["O", 0.0136, 0.0051, 0.7527], ["Hf", 0.5239, 0.2822, 0.8316], ["Hf", 0.5215, 0.1683, 0.9356], ["O", 0.9263, 0.2683, 0.8471], ["Hf", 0.8522, 0.4055, 0.9345], ["Hf", 0.86, 0.0414, 0.7339], ["O", 0.0019, 0.0312, 0.9643], ["O", 0.0647, 0.5669, 0.8422], ["O", 0.5525, 0.101, 0.6963], ["O", 0.4714, 0.4627, 0.6404]]}, "structure_after_r2scan": {"lattice_angstrom": [[9.567, 5.524, 0.0], [-9.567, 5.524, 0.0], [0.0, 0.0, 46.804]], "sites_fractional": [["Ga", 0.9965, 0.4971, 0.5987], ["Ga", 0.1595, 0.828, 0.5943], ["Ga", 0.9953, 0.9978, 0.5987], ["Ga", 0.1618, 0.3288, 0.6023], ["Ga", 0.3331, 0.6643, 0.5979], ["Ga", 0.3296, 0.1634, 0.5981], ["Ga", 0.4959, 0.4944, 0.6019], ["Ga", 0.6625, 0.8294, 0.6008], ["Ga", 0.4974, 0.9982, 0.5999], ["Ga", 0.6661, 0.3309, 0.5986], ["Ga", 0.8293, 0.6643, 0.6006], ["Ga", 0.8269, 0.1605, 0.6016], ["N", 0.1642, 0.6613, 0.5846], ["N", 0.3311, 0.9964, 0.5849], ["N", 0.1645, 0.1669, 0.5859], ["N", 0.3286, 0.4942, 0.5866], ["N", 0.4978, 0.8326, 0.5857], ["N", 0.4984, 0.3298, 0.5861], ["N", 0.6617, 0.6626, 0.587], ["N", 0.8284, 0.9967, 0.5861], ["N", 0.6646, 0.1638, 0.5858], ["N", 0.8312, 0.4986, 0.5855], ["N", 0.9917, 0.8296, 0.5845], ["N", 0.9952, 0.328, 0.5874], ["Ga", 0.1665, 0.6651, 0.5432], ["Ga", 0.3345, 0.0004, 0.5435], ["Ga", 0.1664, 0.1674, 0.5443], ["Ga", 0.3326, 0.4982, 0.5448], ["Ga", 0.5003, 0.8338, 0.5442], ["Ga", 0.5002, 0.3337, 0.5443], ["Ga", 0.6658, 0.6662, 0.545], ["Ga", 0.8322, 0.9996, 0.5445], ["Ga", 0.667, 0.1664, 0.5443], ["Ga", 0.8331, 0.5003, 0.544], ["Ga", 0.9973, 0.8327, 0.5434], ["Ga", 0.9995, 0.3319, 0.545], ["N", 0.0, 0.5, 0.5303], ["N", 0.1667, 0.8333, 0.5303], ["N", 0.0, 0.0, 0.5303], ["N", 0.1667, 0.3333, 0.5303], ["N", 0.3333, 0.6667, 0.5303], ["N", 0.3333, 0.1667, 0.5303], ["N", 0.5, 0.5, 0.5303], ["N", 0.6667, 0.8333, 0.5303], ["N", 0.5, 0.0, 0.5303], ["N", 0.6667, 0.3333, 0.5303], ["N", 0.8333, 0.6667, 0.5303], ["N", 0.8333, 0.1667, 0.5303], ["Ga", 0.0, 0.5, 0.4885], ["Ga", 0.1667, 0.8333, 0.4885], ["Ga", 0.0, 0.0, 0.4885], ["Ga", 0.1667, 0.3333, 0.4885], ["Ga", 0.3333, 0.6667, 0.4885], ["Ga", 0.3333, 0.1667, 0.4885], ["Ga", 0.5, 0.5, 0.4885], ["Ga", 0.6667, 0.8333, 0.4885], ["Ga", 0.5, 0.0, 0.4885], ["Ga", 0.6667, 0.3333, 0.4885], ["Ga", 0.8333, 0.6667, 0.4885], ["Ga", 0.8333, 0.1667, 0.4885], ["N", 0.1667, 0.6667, 0.4748], ["N", 0.3333, 1.0, 0.4748], ["N", 0.1667, 0.1667, 0.4748], ["N", 0.3333, 0.5, 0.4748], ["N", 0.5, 0.8333, 0.4748], ["N", 0.5, 0.3333, 0.4748], ["N", 0.6667, 0.6667, 0.4748], ["N", 0.8333, 1.0, 0.4748], ["N", 0.6667, 0.1667, 0.4748], ["N", 0.8333, 0.5, 0.4748], ["N", 0.0, 0.8333, 0.4748], ["N", 1.0, 0.3333, 0.4748], ["Ga", 0.1667, 0.6667, 0.433], ["Ga", 0.3333, 1.0, 0.433], ["Ga", 0.1667, 0.1667, 0.433], ["Ga", 0.3333, 0.5, 0.433], ["Ga", 0.5, 0.8333, 0.433], ["Ga", 0.5, 0.3333, 0.433], ["Ga", 0.6667, 0.6667, 0.433], ["Ga", 0.8333, 1.0, 0.433], ["Ga", 0.6667, 0.1667, 0.433], ["Ga", 0.8333, 0.5, 0.433], ["Ga", 0.0, 0.8333, 0.433], ["Ga", 1.0, 0.3333, 0.433], ["N", 0.0, 0.5, 0.4193], ["N", 0.1667, 0.8333, 0.4193], ["N", 0.0, 0.0, 0.4193], ["N", 0.1667, 0.3333, 0.4193], ["N", 0.3333, 0.6667, 0.4193], ["N", 0.3333, 0.1667, 0.4193], ["N", 0.5, 0.5, 0.4193], ["N", 0.6667, 0.8333, 0.4193], ["N", 0.5, 0.0, 0.4193], ["N", 0.6667, 0.3333, 0.4193], ["N", 0.8333, 0.6667, 0.4193], ["N", 0.8333, 0.1667, 0.4193], ["Ga", 0.0, 0.5, 0.3775], ["Ga", 0.1667, 0.8333, 0.3775], ["Ga", 0.0, 0.0, 0.3775], ["Ga", 0.1667, 0.3333, 0.3775], ["Ga", 0.3333, 0.6667, 0.3775], ["Ga", 0.3333, 0.1667, 0.3775], ["Ga", 0.5, 0.5, 0.3775], ["Ga", 0.6667, 0.8333, 0.3775], ["Ga", 0.5, 0.0, 0.3775], ["Ga", 0.6667, 0.3333, 0.3775], ["Ga", 0.8333, 0.6667, 0.3775], ["Ga", 0.8333, 0.1667, 0.3775], ["N", 0.1667, 0.6667, 0.3638], ["N", 0.3333, 1.0, 0.3638], ["N", 0.1667, 0.1667, 0.3638], ["N", 0.3333, 0.5, 0.3638], ["N", 0.5, 0.8333, 0.3638], ["N", 0.5, 0.3333, 0.3638], ["N", 0.6667, 0.6667, 0.3638], ["N", 0.8333, 1.0, 0.3638], ["N", 0.6667, 0.1667, 0.3638], ["N", 0.8333, 0.5, 0.3638], ["N", 0.0, 0.8333, 0.3638], ["N", 1.0, 0.3333, 0.3638], ["H", 0.3333, 1.0, 0.342], ["H", 0.1667, 0.1667, 0.342], ["H", 0.3333, 0.5, 0.342], ["H", 0.5, 0.8333, 0.342], ["H", 0.6667, 0.6667, 0.342], ["H", 0.6667, 0.1667, 0.342], ["H", 0.8333, 0.5, 0.342], ["H", 0.0, 0.8333, 0.342], ["H", 1.0, 0.3333, 0.342], ["Ga", 0.0064, 0.504, 0.0003], ["Ga", 0.1692, 0.84, 0.0007], ["Ga", 0.9999, 0.0072, 0.0031], ["Ga", 0.17, 0.3371, 0.9981], ["Ga", 0.3345, 0.6691, 0.0005], ["Ga", 0.3387, 0.1704, 0.9991], ["Ga", 0.5066, 0.5051, 0.9992], ["Ga", 0.6681, 0.8342, 0.998], ["Ga", 0.5023, 0.0018, 0.0015], ["Ga", 0.6704, 0.3361, 0.001], ["Ga", 0.8416, 0.6775, 0.0011], ["Ga", 0.8356, 0.1697, 0.9996], ["N", 0.1693, 0.6731, 0.0139], ["N", 0.3358, 0.0043, 0.014], ["N", 0.1734, 0.174, 0.0132], ["N", 0.3365, 0.5025, 0.0125], ["N", 0.5019, 0.8342, 0.0134], ["N", 0.5037, 0.3373, 0.0135], ["N", 0.6707, 0.6696, 0.0139], ["N", 0.8302, 0.0013, 0.0141], ["N", 0.6694, 0.1681, 0.0142], ["N", 0.8386, 0.5061, 0.0129], ["N", 0.0071, 0.8426, 0.015], ["N", 0.0053, 0.3363, 0.0136], ["Ga", 0.1669, 0.6676, 0.0555], ["Ga", 0.3334, 0.0008, 0.0556], ["Ga", 0.1686, 0.1688, 0.0552], ["Ga", 0.3336, 0.4998, 0.0549], ["Ga", 0.5008, 0.8333, 0.0552], ["Ga", 0.5003, 0.334, 0.0552], ["Ga", 0.6668, 0.6671, 0.0552], ["Ga", 0.8316, 0.9997, 0.0555], ["Ga", 0.6674, 0.1667, 0.0556], ["Ga", 0.8341, 0.501, 0.0552], ["Ga", 0.0011, 0.8343, 0.0562], ["Ga", 0.001, 0.3334, 0.0552], ["N", 0.0, 0.5, 0.0692], ["N", 0.1667, 0.8333, 0.0692], ["N", 0.0, 0.0, 0.0692], ["N", 0.1667, 0.3333, 0.0692], ["N", 0.3333, 0.6667, 0.0692], ["N", 0.3333, 0.1667, 0.0692], ["N", 0.5, 0.5, 0.0692], ["N", 0.6667, 0.8333, 0.0692], ["N", 0.5, 0.0, 0.0692], ["N", 0.6667, 0.3333, 0.0692], ["N", 0.8333, 0.6667, 0.0692], ["N", 0.8333, 0.1667, 0.0692], ["Ga", 0.0, 0.5, 0.111], ["Ga", 0.1667, 0.8333, 0.111], ["Ga", 0.0, 0.0, 0.111], ["Ga", 0.1667, 0.3333, 0.111], ["Ga", 0.3333, 0.6667, 0.111], ["Ga", 0.3333, 0.1667, 0.111], ["Ga", 0.5, 0.5, 0.111], ["Ga", 0.6667, 0.8333, 0.111], ["Ga", 0.5, 0.0, 0.111], ["Ga", 0.6667, 0.3333, 0.111], ["Ga", 0.8333, 0.6667, 0.111], ["Ga", 0.8333, 0.1667, 0.111], ["N", 0.1667, 0.6667, 0.1247], ["N", 0.3333, 1.0, 0.1247], ["N", 0.1667, 0.1667, 0.1247], ["N", 0.3333, 0.5, 0.1247], ["N", 0.5, 0.8333, 0.1247], ["N", 0.5, 0.3333, 0.1247], ["N", 0.6667, 0.6667, 0.1247], ["N", 0.8333, 1.0, 0.1247], ["N", 0.6667, 0.1667, 0.1247], ["N", 0.8333, 0.5, 0.1247], ["N", 0.0, 0.8333, 0.1247], ["N", 1.0, 0.3333, 0.1247], ["Ga", 0.1667, 0.6667, 0.1665], ["Ga", 0.3333, 1.0, 0.1665], ["Ga", 0.1667, 0.1667, 0.1665], ["Ga", 0.3333, 0.5, 0.1665], ["Ga", 0.5, 0.8333, 0.1665], ["Ga", 0.5, 0.3333, 0.1665], ["Ga", 0.6667, 0.6667, 0.1665], ["Ga", 0.8333, 1.0, 0.1665], ["Ga", 0.6667, 0.1667, 0.1665], ["Ga", 0.8333, 0.5, 0.1665], ["Ga", 0.0, 0.8333, 0.1665], ["Ga", 1.0, 0.3333, 0.1665], ["N", 0.0, 0.5, 0.1801], ["N", 0.1667, 0.8333, 0.1801], ["N", 0.0, 0.0, 0.1801], ["N", 0.1667, 0.3333, 0.1801], ["N", 0.3333, 0.6667, 0.1801], ["N", 0.3333, 0.1667, 0.1801], ["N", 0.5, 0.5, 0.1801], ["N", 0.6667, 0.8333, 0.1801], ["N", 0.5, 0.0, 0.1801], ["N", 0.6667, 0.3333, 0.1801], ["N", 0.8333, 0.6667, 0.1801], ["N", 0.8333, 0.1667, 0.1801], ["Ga", 0.0, 0.5, 0.222], ["Ga", 0.1667, 0.8333, 0.222], ["Ga", 0.0, 0.0, 0.222], ["Ga", 0.1667, 0.3333, 0.222], ["Ga", 0.3333, 0.6667, 0.222], ["Ga", 0.3333, 0.1667, 0.222], ["Ga", 0.5, 0.5, 0.222], ["Ga", 0.6667, 0.8333, 0.222], ["Ga", 0.5, 0.0, 0.222], ["Ga", 0.6667, 0.3333, 0.222], ["Ga", 0.8333, 0.6667, 0.222], ["Ga", 0.8333, 0.1667, 0.222], ["N", 0.1667, 0.6667, 0.2356], ["N", 0.3333, 1.0, 0.2356], ["N", 0.1667, 0.1667, 0.2356], ["N", 0.3333, 0.5, 0.2356], ["N", 0.5, 0.8333, 0.2356], ["N", 0.5, 0.3333, 0.2356], ["N", 0.6667, 0.6667, 0.2356], ["N", 0.8333, 1.0, 0.2356], ["N", 0.6667, 0.1667, 0.2356], ["N", 0.8333, 0.5, 0.2356], ["N", 0.0, 0.8333, 0.2356], ["N", 1.0, 0.3333, 0.2356], ["H", 0.3333, 1.0, 0.2574], ["H", 0.1667, 0.1667, 0.2574], ["H", 0.3333, 0.5, 0.2574], ["H", 0.5, 0.8333, 0.2574], ["H", 0.6667, 0.6667, 0.2574], ["H", 0.6667, 0.1667, 0.2574], ["H", 0.8333, 0.5, 0.2574], ["H", 0.0, 0.8333, 0.2574], ["H", 1.0, 0.3333, 0.2574], ["O", 0.7053, 0.2176, 0.9153], ["Hf", 0.954, 0.9774, 0.8785], ["In", 0.4992, 0.189, 0.6615], ["O", 0.1339, 0.7203, 0.7804], ["Hf", 0.6826, 0.4616, 0.8868], ["O", 0.1703, 0.8584, 0.9594], ["O", 0.9038, 0.3521, 0.6921], ["O", 0.7042, 0.851, 0.7411], ["O", 0.463, 0.9827, 0.7558], ["O", 0.9966, 0.5166, 0.6386], ["O", 0.3518, 0.4844, 0.8308], ["O", 0.8013, 0.0411, 0.6929], ["O", 0.5211, 0.511, 0.9595], ["Hf", 0.9863, 0.4046, 0.8165], ["Hf", 0.8055, 0.6988, 0.8224], ["O", 0.4092, 0.623, 0.7674], ["Hf", 0.7336, 0.2664, 0.7177], ["O", 0.8609, 0.8353, 0.9134], ["Hf", 0.3919, 0.1336, 0.7697], ["In", 0.3365, 0.4977, 0.6623], ["O", 0.488, 0.8736, 0.8072], ["Hf", 0.0268, 0.9021, 0.9392], ["O", 0.6026, 0.6024, 0.8988], ["O", 0.3636, 0.1812, 0.9595], ["O", 0.2416, 0.009, 0.798], ["O", 0.5139, 0.0182, 0.6397], ["O", 0.3716, 0.7323, 0.9078], ["Hf", 0.3221, 0.8342, 0.9385], ["O", 0.5235, 0.4317, 0.8583], ["O", 0.1518, 0.3288, 0.6428], ["Hf", 0.4281, 0.8723, 0.8751], ["Hf", 0.3799, 0.9083, 0.7145], ["Hf", 0.7507, 0.4758, 0.7699], ["O", 0.8726, 0.736, 0.9632], ["O", 0.6431, 0.8348, 0.6394], ["O", 0.8577, 0.1852, 0.9609], ["O", 0.0573, 0.1993, 0.7116], ["O", 0.1099, 0.1001, 0.8487], ["O", 0.0093, 0.8426, 0.8177], ["Hf", 0.4392, 0.5488, 0.8712], ["Hf", 0.1715, 0.1081, 0.7215], ["Hf", 0.8272, 0.4996, 0.6617], ["O", 0.0127, 0.0015, 0.6373], ["O", 0.8771, 0.4529, 0.8904], ["O", 0.1221, 0.6593, 0.9136], ["Hf", 0.0283, 0.6532, 0.8742], ["In", 0.1961, 0.2718, 0.8215], ["Hf", 0.4982, 0.3781, 0.7182], ["O", 0.0962, 0.081, 0.9143], ["O", 0.6293, 0.0187, 0.8614], ["O", 0.3835, 0.2966, 0.8013], ["O", 0.5817, 0.5138, 0.7545], ["O", 0.6709, 0.4019, 0.6945], ["O", 0.319, 0.6592, 0.6376], ["O", 0.4118, 0.9892, 0.9088], ["O", 0.4752, 0.9904, 0.9621], ["In", 0.9788, 0.2231, 0.6706], ["In", 0.3651, 0.3456, 0.935], ["O", 0.8743, 0.0946, 0.8964], ["O", 0.7691, 0.5326, 0.9267], ["Hf", 0.9877, 0.1767, 0.9337], ["O", 0.1322, 0.8078, 0.6333], ["O", 0.106, 0.351, 0.7958], ["O", 0.547, 0.1759, 0.7989], ["O", 0.2428, 0.9788, 0.7419], ["In", 0.6451, 0.0732, 0.7823], ["O", 0.4986, 0.8323, 0.6978], ["Hf", 0.6517, 0.8866, 0.8295], ["In", 0.3331, 0.7608, 0.7776], ["Hf", 0.1918, 0.5263, 0.9286], ["Hf", 0.0693, 0.8549, 0.7753], ["O", 0.865, 0.6831, 0.7784], ["O", 0.2505, 0.7134, 0.7308], ["O", 0.5042, 0.3068, 0.9111], ["O", 0.78, 0.1549, 0.746], ["O", 0.3018, 0.4519, 0.9042], ["O", 0.8214, 0.6394, 0.6396], ["Hf", 0.7839, 0.2087, 0.8759], ["In", 0.5192, 0.6938, 0.7276], ["O", 0.5965, 0.287, 0.7463], ["O", 0.2678, 0.876, 0.6796], ["O", 0.6778, 0.3339, 0.6388], ["O", 0.6584, 0.8074, 0.9598], ["O", 0.3782, 0.1206, 0.8512], ["O", 0.4934, 0.7427, 0.8592], ["Hf", 0.1949, 0.9653, 0.842], ["O", 0.6786, 0.3128, 0.9623], ["O", 0.1809, 0.3426, 0.9564], ["O", 0.365, 0.2059, 0.6942], ["O", 0.8303, 0.615, 0.8586], ["O", 0.8072, 0.8587, 0.8491], ["O", 0.3381, 0.2565, 0.7464], ["O", 0.6524, 0.4873, 0.8079], ["O", 0.8787, 0.464, 0.739], ["Hf", 0.4832, 0.5227, 0.7928], ["O", 0.6712, 0.2986, 0.8596], ["O", 0.1889, 0.5361, 0.6861], ["O", 0.8254, 0.3845, 0.7953], ["O", 0.2491, 0.8221, 0.8571], ["O", 0.3196, 0.13, 0.6375], ["O", 0.811, 0.1407, 0.6411], ["Hf", 0.695, 0.6775, 0.9375], ["O", 0.0078, 0.6341, 0.6887], ["Hf", 0.1495, 0.9706, 0.6563], ["Hf", 0.0636, 0.5422, 0.7164], ["Hf", 0.1741, 0.682, 0.6583], ["O", 0.6291, 0.7056, 0.8104], ["O", 0.3066, 0.6665, 0.9611], ["Hf", 0.6395, 0.969, 0.664], ["O", 0.4482, 0.5177, 0.7024], ["O", 0.0114, 0.3573, 0.9164], ["O", 0.7805, 0.0365, 0.8041], ["O", 0.0732, 0.961, 0.6937], ["O", 0.0185, 0.5006, 0.9612], ["O", 0.0589, 0.8621, 0.8773], ["O", 0.0148, 0.9984, 0.752], ["Hf", 0.5278, 0.2828, 0.8318], ["Hf", 0.524, 0.1676, 0.9354], ["O", 0.9287, 0.2683, 0.8469], ["Hf", 0.8544, 0.4066, 0.9345], ["Hf", 0.8593, 0.0318, 0.7331], ["O", 0.0021, 0.0309, 0.964], ["O", 0.0647, 0.5679, 0.8419], ["O", 0.5672, 0.1048, 0.696], ["O", 0.473, 0.4648, 0.64]]}, "definitions": "The barrier for holes is the channel's valence edge less the insulator's, and that for electrons is the insulator's conduction edge less the channel's. By our own rule, the glass's valence edge passes over one filled level for every 20 anions, which in oxides usually puts it 0.2 to 0.7 eV under the highest, and with nitrogen can put it further. Its conduction edge passes over up to as many empty levels that are spread over fewer than ten atoms.", "run_times": ["r²SCAN and HSE06 on the channel's crystal (4 atoms): 11 s on 16 vCPUs (Intel Xeon).", "melt, quench and vibrations of the glass with PET-MAD, 6 runs (116 atoms): 917 to 993 s each on 4 vCPUs (Intel Xeon).", "r²SCAN relaxation of the glass in the DFT code, 6 runs (116 atoms): 308 to 1,742 s each on 16 vCPUs (AMD EPYC, Intel Xeon).", "levels of the glass in the DFT code, once with HSE06 and twice with dielectric-dependent PBE0, 6 runs (116 atoms): 641 to 808 s each on 16 vCPUs (AMD EPYC).", "melt and quench of the insulator on the channel with PET-MAD, 10 runs (293 atoms): 1,202 to 4,118 s each on 16 vCPUs (AMD EPYC).", "r²SCAN relaxation of the stack in the DFT code, 10 runs (383 atoms): 450 to 1,464 s each on 16 vCPUs (AMD EPYC, Intel Xeon)."]}